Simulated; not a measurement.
{"formula": "HgCdSe2", "space_group": "Cm", "property": "Bader charges", "method": {"name": "r²SCAN+rVV10, with Bader's analysis of the density", "program": "our DFT code", "known_error": "In our tests on over 100 crystals, our DFT code's and VASP's mean charges of an element differed by 0.01 e in the median, and by about 0.3 e at most, in perchlorates, where our DFT code's match a calculation with all the electrons."}, "notes": ["Sites are numbered by element in the order of the structure's list, and are given only where an element's atoms differ by 0.05 e or more.", "A Bader charge is not an oxidation state: in a salt it's usually smaller, and in an alloy it also counts how the atoms share the space.", "Our own script averages the atoms' charges, and gives any maximum of the density on a bond between two like atoms of a non-metal or metalloid to those atoms.", "The values leave out spin–orbit coupling.", "The remaining notes are on the crystal's structure and ground state.", "With spin–orbit coupling a gap in r²SCAN+rVV10 is usually too narrow, so it needn't be nearer the real one than the gap without."], "caution": "The crystal's structure or ground state is in some doubt; see the notes after the results.", "structure": {"cell": {"a": 14.368, "b": 4.334, "c": 7.486, "beta": 100.07}, "sites": [["Hg", "2a", 0, 0, 0], ["Hg", "2a", 0.2498, 0, 0.747], ["Cd", "2a", 0.5001, 0, 0.4979], ["Cd", "2a", 0.7504, 0, 0.2469], ["Se", "2a", 0.1885, 0, 0.0624], ["Se", "2a", 0.4379, 0, 0.8098], ["Se", "2a", 0.6865, 0, 0.5573], ["Se", "2a", 0.9371, 0, 0.3139]], "relaxed_in": "r²SCAN+rVV10", "starting_structure": "a calculated one from the Alexandria database"}, "values": {"mean_charges_e": {"Hg": 0.44, "Cd": 0.81, "Se": -0.62}, "charges_of_unlike_sites_e": {"Se1": -0.62, "Se2": -0.53, "Se3": -0.62, "Se4": -0.71}, "mean_basin_volumes_Å3": {"Hg": 27.2, "Cd": 22.3, "Se": 32.6}}, "ground_state": {"method": "r²SCAN+rVV10", "program": "our DFT code", "energy_above_hull_meV_per_atom": 17, "magnetic_order": "none"}, "notes_on_the_results": {"notes": ["The remaining notes are on the crystal's structure and ground state.", "In r²SCAN+rVV10, a gap as narrow as this crystal's is often half the real one, or less."]}, "run_times": {"this_property": ["Our DFT code, r²SCAN+rVV10 single point with Bader charges (8 atoms, 200 k-points): 41 s on 4 vCPUs (AMD EPYC)."]}}